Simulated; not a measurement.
{"what": "Modifying a surface, as before an etch: added I, on bare Al(110)", "coverage": "1 I atom in the cell, which is 1.1 per nm², or 1/8 for each (1×1) cell of the unreconstructed face", "series": "The coverage changes, through 1, 2, 4, 6, 8 and 12 in the cell.", "method": "Plane-wave PAW DFT in our DFT code, with a smooth cutoff centred on 570 eV, a shifted 3×4 mesh, a dipole correction, and Gaussian smearing of 0.2 eV, extrapolated to zero. Slabs and gases were relaxed in r²SCAN+rVV10. RPBE and rev-vdW-DF2 are single points on the r²SCAN+rVV10 structures and lattice, and of those only rev-vdW-DF2 has dispersion. The cell keeps the untreated lattice, so a modified layer can be strained. Energies have no zero-point, thermal or spin–orbit terms, and none is a barrier. Each slab's energy had a search for lower electronic states, spin-polarised ones included. Each gas is the lowest of a few shapes, in each functional's own lowest spin, which needn't be the measured ground state.", "starting_surface": "Al₆₄, over 90.0 Å². The slab was cut from the bulk crystal, with 8 atomic layers. The lowest 3 are held at the bulk's places.", "search": "Basin hopping with short anneals, on the learned potentials PET-MAD-XS and PET-MAD-S (1.6), which have no spin, tried 6,591 structures, with the added atoms on the surface, in its bonds and beneath it. The lowest structures with other added elements were also tried here, first on a learned potential. The surface's own atoms could move, but none was added or lost. A structure didn't count if a molecule had come off, if two like added atoms had bonded, if one lay among the held atoms, or if it stood over 6 Å above the starting top. DFT calculated 13 of them and relaxed 3, with PET-MAD-S choosing the optimiser's steps. DFT ranked them without spin, apart from the few that had a search for lower states. The lowest in this cell needn't be the real surface's form, nor one that it can reach.", "known_errors": "This kind's check against measurements passed for structures, and missed for energies and levels. In r²SCAN+rVV10, 25 bond lengths of adatoms on metals, Si and Ge were off by a mean 1.3% (0.03 Å), and the commonest site was right in all 30 layers, though for I on Ni(100) the lowest structure was a rebuilt one, and not the measured overlayer. It overbound H, O, Cl and I on metals by a mean 12% of the bond to the free atom (0.41 eV in 14 cases, against a mark of 8%), and by 28% in the four with a halogen. On those 14, rev-vdW-DF2 erred by 12% and RPBE by 5%. They take the lowest calculated coverage, which can be below the measured one. In r²SCAN+rVV10, eight changes of a work function, ionisation energy or electron affinity were off by a mean 38% (0.51 eV, against a mark of 25%), and 11 of 12 measured signs were right. The largest error was 87% (2.6 eV), for O on diamond, where the search found a rebuilt layer that the real surface needn't have. Against nine measured enthalpies of reactions among main-group gases, the bare electronic energies were off by a mean 2% (0.16 eV) in r²SCAN+rVV10, 8% in RPBE, 5% in rev-vdW-DF2 and 2% in HSE06. Against four of tungsten's fluorides, which also lack spin–orbit coupling, r²SCAN+rVV10 overbound by a mean 7% (0.9 eV). Removal energies haven't been checked against measurements, and aren't etch rates. They can jump by several eV between coverages, with how well the hole heals. Of about 1,600 whose remaining atoms another calculation also reached, a fifth were over 10% lower with the rest in its lowest known form. RPBE's removal energies can be far below the others'. In one test each on Si, TiN and HfO₂, relaxing the slabs in RPBE at its own volume raised them by 1, 5 and 19% (up to 0.65 eV), which closed under a fifth of that difference. A second search, twice as hard and from another seed, ended over 0.05 eV a cell above or below the first in 3 of 78 plain overlayers, and in 33 of 76 rebuilt layers. Those 33 differed by a median 3% of the mean reaction energy (0.04 eV), and four by over 10%. On the same structures and one k-point, VASP differed from our DFT code by a mean 0.7% in both 173 reaction energies (0.01 eV) and 100 removal energies (0.03 eV).", "lowest_structure_in_r²SCAN+rVV10": "The added atoms lie on the surface, and break none of its back bonds.", "reaction_energies_eV (negative is downhill)": [{"reaction": "1/2 I₂(g) → I(surface)", "mean_from_the_starting_surface": {"r²SCAN+rVV10": -1.74, "RPBE": -1.29, "rev-vdW-DF2": -1.59}, "methods_on_its_sign": "they agree"}, {"reaction": "I(g) → I(surface)", "mean_from_the_starting_surface": {"r²SCAN+rVV10": -2.79, "RPBE": -2.29, "rev-vdW-DF2": -2.7}, "methods_on_its_sign": "they agree"}, {"reaction": "HI(g) → I(surface) + 1/2 H₂(g)", "mean_from_the_starting_surface": {"r²SCAN+rVV10": -1.69, "RPBE": -1.26, "rev-vdW-DF2": -1.58}, "methods_on_its_sign": "they agree"}], "taking_off_an_atom": {"about": "The energy to take one atom of the surface into the gas, alone or with ligands from within 5 Å. PET-MAD-S ranked up to 12 unlike atoms that have enough within that reach, mostly with only their own and the nearest others, and DFT relaxed what the easiest of those left behind. That had no further search, so each value is an upper bound on its reaction's energy in this cell. A lone atom was taken from a modified site. Bonds and moves are net changes, since a like atom can drop into the hole. Only these products were tried.", "from_this_surface": [{"leaves_as": "Al(g)", "its_unpaired_electrons_in_r²SCAN+rVV10": 1, "energy_eV": {"r²SCAN+rVV10": 3.86, "RPBE": 3.22, "rev-vdW-DF2": 3.43}, "methods_on_the_sign": "they agree", "bonds_cut": {"Al–Al": 7, "Al–I": 1}, "atoms_tried": 1, "largest_move_of_the_rest_Å": 0.43}, {"leaves_as": "AlI(g)", "its_unpaired_electrons_in_r²SCAN+rVV10": 0, "energy_eV": {"r²SCAN+rVV10": 2.74, "RPBE": 1.78, "rev-vdW-DF2": 2.21}, "methods_on_the_sign": "they agree", "bonds_cut": {"Al–Al": 7, "Al–I": 2}, "its_ligands": "It had none of its 1 ligand, and took 1 from other atoms.", "atoms_tried": 3, "largest_move_of_the_rest_Å": 0.11}], "from_the_starting_surface": [{"leaves_as": "Al(g)", "its_unpaired_electrons_in_r²SCAN+rVV10": 1, "energy_eV": {"r²SCAN+rVV10": 3.92, "RPBE": 3.27, "rev-vdW-DF2": 3.48}, "methods_on_the_sign": "they agree", "bonds_cut": {"Al–Al": 7}, "atoms_tried": 3, "largest_move_of_the_rest_Å": 0.09}]}, "the_modified_layer": {"about": "All in r²SCAN+rVV10, as means over each group. For the surface's own atoms, two numbers are the values before and after the modification. Bonds are judged by distance. A back bond joins two of the starting surface's atoms, other than H and terminal groups, and counts as broken once it's 25% longer or another atom has gone into it. ICOHP (more negative for a stronger covalent bond, and not a bond energy) and the bond order ICOBI come from our DFT code's own, still provisional projection, and compare only between bonds of the same elements. Bader's charges are left out where their basins are in doubt. Löwdin's depend on the projection, and show only trends.", "added_atoms": [{"atoms": "1 I, bonded to 2 Al", "height_over_those_Å": 2.37, "Bader_charge_e": -0.76, "Löwdin_charge_e": -0.03, "I–Al": {"length_Å": 2.789, "ICOHP_eV": -3.08, "ICOBI": 0.53}}], "lowest_and_highest_added_atom_over_the_starting_top_Å": [2.37, 2.37], "mean_distance_to_the_nearest_like_added_atom_Å": {"I": 7.98}, "the_surface's_atoms": [{"atoms": "2 Al, bonded to 1 I of the added atoms", "rise_Å": 0.0, "Bader_charge_e": [-0.07, 0.25], "change_of_Löwdin_charge_e": 0.06, "back_bonds_an_atom": {"before": 7.0, "kept": 7.0}, "kept_back_bonds": {"to": "Al", "length_Å": [2.79, 2.803], "ICOHP_eV": [-2.21, -2.07], "ICOBI": [0.37, 0.323]}}], "broken_back_bonds_in_the_cell": 0}, "levels_eV": {"work_function_before_and_after": {"r²SCAN+rVV10": [4.18, 4.28], "RPBE": [4.03, 4.14], "rev-vdW-DF2": [4.26, 4.38]}, "its_change": {"r²SCAN+rVV10": 0.1, "RPBE": 0.11, "rev-vdW-DF2": 0.12}}, "other_structures": {"others_that_r²SCAN+rVV10_relaxed_to_within_0.01_to_0.2_eV_a_cell": 1, "some_with_other_sites_or_bonds (which needn't be the next lowest)": [{"r²SCAN+rVV10_energy_above_this_one_eV_a_cell": 0.01, "added_atoms": "1 I bonded to 1 Al. Broken bonds of the surface's own: 0."}, {"r²SCAN+rVV10_energy_above_this_one_eV_a_cell": 0.48, "added_atoms": "1 I bonded to 1 Al. Broken bonds of the surface's own: 6. New ones: 4."}]}, "structure": {"about": "Relaxed in r²SCAN+rVV10, in Cartesian Å, and without its 40 deepest atoms.", "cell": [[11.281, 0.0, 0.0], [0.0, 7.977, 0.0], [0.0, 0.0, 29.0]], "added": ["I 1.41 7.97 14.18"], "others": ["Al 11.21 0.00 11.81", "Al 2.89 0.00 11.81", "Al 5.65 0.00 11.81", "Al 8.45 0.00 11.81", "Al 5.64 3.99 11.81", "Al 8.46 3.99 11.81", "Al 0.01 3.99 11.80", "Al 2.81 3.99 11.80", "Al 9.87 2.00 10.49", "Al 9.87 5.98 10.49", "Al 4.23 5.98 10.49", "Al 4.23 2.00 10.49", "Al 7.05 5.98 10.49", "Al 7.05 2.00 10.49", "Al 1.41 6.01 10.49", "Al 1.41 1.96 10.49", "Al 5.63 0.00 9.04", "Al 8.47 0.00 9.04", "Al 0.00 3.99 9.04", "Al 2.82 3.99 9.04", "Al 8.46 3.99 9.03", "Al 5.65 3.99 9.03", "Al 11.26 0.00 9.00", "Al 2.84 0.00 9.00"]}, "run_times": ["r²SCAN+rVV10 relaxation of the starting surface in our DFT code, with other functionals' single points (64 atoms): 290 s on 16 vCPUs (AMD EPYC).", "r²SCAN+rVV10 relaxations of a gas in our DFT code, with other functionals' single points, 6 runs (1 to 2 atoms): 29 to 1,029 s each on 8 vCPUs (AMD EPYC, Intel Xeon).", "relaxations with the treatment undone, on the learned potential PET-MAD-S (1.6): 26 s on 32 vCPUs (AMD EPYC 9755).", "r²SCAN+rVV10 relaxations of the surfaces that products leave behind, in our DFT code, with other functionals' single points, 2 runs (63 to 64 atoms): 367 to 539 s each on 32 vCPUs (AMD EPYC).", "basin hopping on the learned potentials PET-MAD-XS and PET-MAD-S (1.6), 2 runs (65 atoms): 552 to 837 s each on 16 vCPUs (AMD EPYC, Intel Xeon).", "r²SCAN+rVV10 relaxations of a coverage's candidates in our DFT code, with other functionals' single points (65 atoms): 762 s on 32 vCPUs (Intel Xeon).", "relaxations with a learned potential, and not DFT (65 atoms): 1 s on one shared H100."]}